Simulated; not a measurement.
{"formula": "La2Fe2I", "space_group": "P6_3/mmc", "property": "electric field gradients and quadrupole couplings", "method": {"name": "r²SCAN+rVV10", "program": "dft", "known_error": "In our tests on 74 crystals, none a known magnet or with a U, 83 quadrupole couplings lay typically 10% from the measured ones, but small ones can be far off, and in four salts with nearly degenerate d orbitals Fe's Mössbauer splittings were mostly 1.6 to 3 times too large."}, "notes": ["The gradients are for atoms at rest. Vzz is the tensor's principal value of largest size. A coupling is the size of eQVzz/h, for the isotope's tabulated quadrupole moment Q (Stone, IAEA, INDC(NDS)-0833, 2021).", "Spin–orbit coupling is left out, which can move the gradients at and beside I. In our tests it moved some heavy elements' by next to nothing, and Bi's in Bi₂Se₃ by over half.", "The gradients are those of the magnetic state, whose order, uneven filling of the orbitals or slight distortion can give a site a gradient or an asymmetry that the structure's symmetry forbids. Where it makes a site's atoms differ, the largest is given. An NQR line leaves out the hyperfine field of that order, which would split it.", "The remaining notes are on the crystal's structure and ground state.", "A non-collinear magnetic order, of which none was calculated, may be lower.", "r²SCAN+rVV10 can give a metal moments that are too large, or that the real one lacks, and can choose the wrong order.", "r²SCAN puts the magnetic metals Cr, Fe and Co too low in energy beside many of their compounds, so this crystal's energy above the hull may be too high."], "caution": "Some of these results are doubtful; see the notes after them.", "values": {"sites": {"La": {"Vzz_1e21_V_per_m2": 2.62, "asymmetry": 0.88, "isotope": "139La", "quadrupole_coupling_size_MHz": 13.1, "highest_NQR_line_MHz": 2.57}, "Fe": {"Vzz_1e21_V_per_m2": -4.55, "asymmetry": 0.49}, "I": {"Vzz_1e21_V_per_m2": 9.85, "asymmetry": 0.1, "Vzz_axis": "along c", "isotope": "127I", "quadrupole_coupling_size_MHz": 164, "highest_NQR_line_MHz": 49.1}}}, "structure": {"cell": {"a": 4.14, "c": 17.938}, "sites": [["La", "4e", 0, 0, 0.107], ["Fe", "4f", "1/3", "2/3", 0.5027], ["I", "2c", "1/3", "2/3", 0.25]], "relaxed_in": "r²SCAN+rVV10", "starting_structure": "a measured one from the Crystallography Open Database"}, "ground_state": {"method": "r²SCAN+rVV10", "program": "dft", "energy_above_hull_meV_per_atom": 71, "magnetic_order": "antiferromagnetic"}, "notes_on_the_results": {"notes": ["By Löwdin's projections, I's p orbital along the axis of Vzz holds 1.70 electrons, and the two across it 1.79 each on average. These counts move charge from anions to cations, so they compare only between sites with like neighbours, and to about 0.03 electron. In our tests an imbalance of under 0.2 electron followed the gradient poorly.", "At La and Fe, a coarser mesh of k-points may change the gradient by up to a quarter, or by 0.04 × 10²¹ V/m² where it is small.", "Where the asymmetry is near 1, Vzz's sign and axis say little.", "The remaining notes are on the crystal's structure and ground state.", "In its magnetic order, a distortion strains the crystal by up to 0.8% and shifts atoms by up to 0.01 Å, which is averaged out in the structure that is given."]}, "run_times": {"this_property": ["r²SCAN+rVV10 single point with electric field gradients, 2 runs (20 atoms, spin-polarised): 76 s (160 k-points) and 2.4 min (378 k-points) on 16 vCPUs (AMD EPYC).", "r²SCAN+rVV10 single point (20 atoms, 160 k-points, spin-polarised): 2.1 min on 16 vCPUs (AMD EPYC).", "Together these used 91 vCPU-minutes."]}}